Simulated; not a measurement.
{"material": "Mo(110) on LaAlO₃(10−10) (rhombohedral perovskite structure)", "family": "metal films on oxides and halides", "design": {"metal": "Mo(110)", "substrate": "LaAlO3(10-10)"}, "interface": "Mo(110) on LaAlO₃(10−10) (rhombohedral perovskite structure)", "metal_structure": "bcc", "model": "A clean film on a clean face, at 0 K. It is strained to a common cell with at least six of its atoms to a layer, and never to a smaller one or a multiple of that, even where the two lattices match, so it usually meets the face at many different sites. The work of adhesion is the work to part them, or twice the metal's surface energy if that is less. The contact angle follows from it by the Young–Dupré equation.", "method": "r²SCAN+rVV10 with PAW at 450 eV, in the DFT code. The learned potential PET-MAD searched for the face's reconstruction and the film's placing, and DFT relaxed the lowest that it found, with the ceramic's lower half held and the film's outer layers rigid. There is no dipole correction. Each material's crystal and surface energy, and an insulator's band edges, were calculated once beforehand, and aren't among this design's timed runs.", "check_against_measurements": {"summary": "The work of adhesion was compared with published wetting, mostly read at second hand (Harding 1970, Ogino 1973, Li 1992, Gladkikh 2015, and others). Nearly all is of liquid drops, whose works were divided by 0.78, the median ratio of the liquids' measured tensions to the calculated surface energies. On 46 pairs, changes were 0.73 J/m² off, against 0.84 for predicting none, but changes of substrate alone were no better than predicting none, and Fe, Co and Ni on silica came out about 1 J/m² too low. So the least change is supported only for a change of metal. A single contact angle, fitted to all pairs, does better, at 0.60. Pairs that reacted in the laboratory were left out, though some are allowed here, such as Ti on MgO. The angle was not scored, and the height and the barrier are unchecked. Three pairs that were found later, on Y₂O₃ and BaTiO₃, were missed by 0.4 to 0.6 J/m², and leave those figures nearly as they are. Only 16 of the listed crystals were compared, so the rest are unchecked, as are films of Sb, Bi and compounds.", "properties": {"work of adhesion": {"bar": "missed, with an error in a change of 0.73 J/m² where at most 0.45 was allowed, and 73% of signs right where 80% were needed", "least_change_taken_as_resolved": "0.8 J/m²"}}, "failed": {"a work of adhesion's change between two substrates": "an error in a change of 0.68 J/m², against a bar of 0.45 and 0.60 for predicting no change"}}, "work_of_adhesion_J_per_m2": 1.69, "work_to_part_J_per_m2": 1.69, "work_to_part_before_sides_relax_J_per_m2": 2.95, "work_to_part_by_PET_MAD_J_per_m2": 1.13, "given_back_as_sides_relax_J_per_m2": {"film": 0.38, "ceramic": 0.89}, "contact_angle_degrees": 120, "metal_surface_energy_J_per_m2": 3.37, "ceramic_surface_energy_mean_of_both_faces_J_per_m2": 1.86, "first_layer_above_highest_ceramic_atom_angstrom": 1.51, "first_layer_to_nearest_ceramic_atom": {"Mo–O": {"least_angstrom": 2.06, "mean_angstrom": 2.6, "film_atoms": 10, "film_atoms_near_the_least": 6, "near_means_within_angstrom": 0.35}, "Mo–La": {"least_angstrom": 2.8, "mean_angstrom": 3.49, "film_atoms": 10, "film_atoms_near_the_least": 2, "near_means_within_angstrom": 0.35}, "Mo–Al": {"least_angstrom": 2.78, "mean_angstrom": 3.34, "film_atoms": 10, "film_atoms_near_the_least": 3, "near_means_within_angstrom": 0.35}}, "in_the_top_angstrom_of_a_cell_of_the_bare_face": "2 O and 2 La", "area_angstrom2": 70.0, "film_principal_strains": [0.0408, -0.0374], "angle_as_laid_between_film_shortest_in_plane_bond_and_face_shortest_repeat_degrees": 0.0, "k_mesh": [5, 2, 1], "electron_barrier_with_HSE06_edges_eV": 1.58, "ceramic_HSE06_gap_on_its_mesh_eV": 5.29, "barrier_range_over_the_middle_atoms_eV": 0.5, "barrier_definition": "The bulk's HSE06 conduction edge, lined up on the electrostatic potential at the slab's middle atoms, less the slab's r²SCAN+rVV10 Fermi level. The range is the span of those atoms' line-ups. That span is between single sites of a thin, relaxed slab, and isn't the mean's error. In 173 test designs the innermost atoms alone moved the mean by at most about 0.25 eV.", "bulk_HSE06_and_r2SCAN_edges_seconds_on_16_CPUs": 36, "crystals": ["LaAlO₃ is indexed in R-3c, with a = 5.353 Å, c = 13.077 Å, as DFT relaxed it. It started from the Crystallography Open Database's entry 1521190, which PET-MAD relaxed first."], "structure_relaxed_by_PET_MAD": {"cell_angstrom": [[-2.028, 4.954, 0.0], [-12.102, -4.954, 0.0], [0.0, 0.0, 28.743]], "elements": ["O", "O", "O", "La", "La", "Al", "Al", "O", "O", "O", "O", "O", "O", "La", "La", "Al", "Al", "O", "O", "O", "O", "O", "O", "La", "La", "Al", "Al", "O", "O", "O", "O", "O", "O", "La", "La", "Al", "Al", "O", "O", "O", "O", "O", "O", "La", "La", "Al", "Al", "O", "O", "O", "O", "O", "O", "La", "La", "Al", "Al", "O", "O", "O", "Mo", "Mo", "Mo", "Mo", "Mo", "Mo", "Mo", "Mo", "Mo", "Mo", "Mo", "Mo", "Mo", "Mo", "Mo", "Mo", "Mo", "Mo", "Mo", "Mo", "Mo", "Mo", "Mo", "Mo", "Mo", "Mo", "Mo", "Mo", "Mo", "Mo", "Mo", "Mo", "Mo", "Mo", "Mo", "Mo", "Mo", "Mo", "Mo", "Mo"], "positions_angstrom": [[-9.143, -3.412, 5.501], [-4.887, 3.45, 5.5], [-2.165, 1.704, 6.619], [-9.204, 1.975, 6.414], [-1.154, -0.43, 6.414], [-4.099, -1.662, 6.667], [-12.167, 0.79, 6.666], [-8.427, -0.256, 6.62], [-12.676, -0.862, 6.94], [-5.618, -0.837, 6.94], [-6.52, 1.701, 7.312], [-11.534, -3.302, 7.31], [-11.018, 1.032, 8.05], [-4.028, 1.285, 8.011], [-10.05, -1.262, 8.011], [-1.026, 2.49, 7.869], [-7.066, -0.016, 7.87], [-3.108, -1.03, 8.05], [-7.554, -1.738, 8.636], [-2.582, 3.373, 8.636], [-1.46, 0.888, 8.992], [-8.498, 0.82, 8.993], [-5.961, 0.223, 9.473], [-11.146, -4.558, 9.594], [-7.12, 2.866, 9.595], [-10.082, 1.654, 9.596], [-2.006, -0.817, 9.596], [-12.173, -1.861, 9.473], [-4.518, 2.408, 10.194], [-9.612, -2.408, 10.194], [-10.549, 0.057, 10.497], [-3.466, -0.018, 10.519], [-3.0, 4.388, 11.156], [-8.041, -0.417, 11.02], [-2.012, 2.092, 11.013], [-5.033, 0.832, 11.07], [-11.105, -1.639, 11.035], [-7.107, -2.727, 11.12], [-11.652, -3.318, 11.716], [-6.607, 1.609, 11.779], [-5.463, -0.826, 11.988], [-12.581, -0.793, 11.9], [-10.09, -1.455, 12.736], [-3.012, -1.16, 12.742], [-11.067, 1.21, 12.684], [-14.138, 0.022, 12.696], [-6.091, -2.54, 12.723], [-4.14, 1.495, 12.711], [-8.644, 0.71, 13.256], [-1.539, 0.916, 13.304], [-2.462, 3.38, 13.531], [-7.575, -1.68, 13.474], [-7.015, 2.666, 14.268], [-12.14, -2.063, 13.96], [-6.059, 0.33, 14.034], [-9.034, -0.83, 14.123], [-2.917, 1.746, 14.132], [-10.941, -4.293, 14.12], [-3.693, 0.301, 14.907], [-10.597, -0.209, 15.055], [-13.122, 3.295, 16.665], [-11.282, 5.428, 16.577], [-12.313, 0.931, 16.162], [-10.128, 2.902, 16.652], [-8.293, 4.873, 16.842], [-6.185, 6.771, 16.626], [-9.235, 7.418, 16.316], [-5.198, 4.186, 16.607], [-15.219, 1.313, 16.741], [-16.315, 3.738, 16.607], [-14.729, 3.598, 18.732], [-12.732, 5.572, 18.757], [-13.699, 1.085, 18.735], [-11.716, 3.069, 18.757], [-9.716, 5.105, 18.825], [-7.694, 7.048, 18.793], [-8.702, 2.578, 18.796], [-6.668, 4.517, 18.788], [-4.651, 6.506, 18.774], [-3.627, 4.026, 18.76], [-13.229, 3.32, 21.02], [-11.214, 5.301, 21.02], [-12.215, 0.842, 21.02], [-10.2, 2.824, 21.02], [-8.185, 4.806, 21.02], [-6.17, 6.787, 21.02], [-9.199, 7.283, 21.02], [-5.156, 4.31, 21.02], [-15.244, 1.338, 21.02], [-16.258, 3.815, 21.02], [-14.743, 3.567, 23.243], [-12.728, 5.549, 23.243], [-13.729, 1.09, 23.243], [-11.714, 3.072, 23.243], [-9.7, 5.054, 23.243], [-7.685, 7.035, 23.243], [-8.686, 2.576, 23.243], [-6.671, 4.558, 23.243], [-4.656, 6.54, 23.243], [-3.642, 4.063, 23.243]]}, "structure_relaxed_by_DFT": {"cell_angstrom": [[-2.028, 4.954, 0.0], [-12.102, -4.954, 0.0], [0.0, 0.0, 28.743]], "elements": ["O", "O", "O", "La", "La", "Al", "Al", "O", "O", "O", "O", "O", "O", "La", "La", "Al", "Al", "O", "O", "O", "O", "O", "O", "La", "La", "Al", "Al", "O", "O", "O", "O", "O", "O", "La", "La", "Al", "Al", "O", "O", "O", "O", "O", "O", "La", "La", "Al", "Al", "O", "O", "O", "O", "O", "O", "La", "La", "Al", "Al", "O", "O", "O", "Mo", "Mo", "Mo", "Mo", "Mo", "Mo", "Mo", "Mo", "Mo", "Mo", "Mo", "Mo", "Mo", "Mo", "Mo", "Mo", "Mo", "Mo", "Mo", "Mo", "Mo", "Mo", "Mo", "Mo", "Mo", "Mo", "Mo", "Mo", "Mo", "Mo", "Mo", "Mo", "Mo", "Mo", "Mo", "Mo", "Mo", "Mo", "Mo", "Mo"], "positions_angstrom": [[-9.143, -3.412, 5.501], [-4.887, 3.45, 5.5], [-2.165, 1.704, 6.619], [-9.204, 1.975, 6.414], [-1.154, -0.43, 6.414], [-4.099, -1.662, 6.667], [-12.167, 0.79, 6.666], [-8.427, -0.256, 6.62], [-12.676, -0.862, 6.94], [-5.618, -0.837, 6.94], [-6.52, 1.701, 7.312], [-11.534, -3.302, 7.31], [-11.018, 1.032, 8.05], [-4.028, 1.285, 8.011], [-10.05, -1.262, 8.011], [-1.026, 2.49, 7.869], [-7.066, -0.016, 7.87], [-3.108, -1.03, 8.05], [-7.554, -1.738, 8.636], [-2.582, 3.373, 8.636], [-1.46, 0.888, 8.992], [-8.498, 0.82, 8.993], [-5.961, 0.223, 9.473], [-11.146, -4.558, 9.594], [-7.12, 2.866, 9.595], [-10.082, 1.654, 9.596], [-2.006, -0.817, 9.596], [-12.173, -1.861, 9.473], [-4.518, 2.408, 10.194], [-9.612, -2.408, 10.194], [-10.546, 0.062, 10.503], [-3.46, -0.012, 10.51], [-2.991, 4.376, 11.145], [-8.05, -0.424, 11.042], [-2.029, 2.086, 11.031], [-5.032, 0.828, 11.075], [-11.106, -1.636, 11.043], [-7.099, -2.718, 11.103], [-11.665, -3.323, 11.696], [-6.614, 1.603, 11.761], [-5.446, -0.824, 11.974], [-12.579, -0.786, 11.894], [-10.092, -1.464, 12.73], [-3.022, -1.173, 12.766], [-11.049, 1.221, 12.711], [-14.134, 0.023, 12.681], [-6.082, -2.531, 12.71], [-4.132, 1.508, 12.686], [-8.672, 0.717, 13.242], [-1.548, 0.906, 13.291], [-2.455, 3.392, 13.526], [-7.57, -1.652, 13.407], [-7.027, 2.652, 14.246], [-12.148, -2.08, 13.955], [-6.077, 0.328, 14.044], [-9.033, -0.84, 14.119], [-2.93, 1.754, 14.117], [-10.963, -4.285, 14.116], [-3.71, 0.271, 14.853], [-10.646, -0.2, 15.049], [-13.164, 3.268, 16.65], [-11.313, 5.426, 16.552], [-12.341, 0.892, 16.147], [-10.222, 2.918, 16.618], [-8.319, 4.907, 16.809], [-6.198, 6.763, 16.6], [-9.267, 7.401, 16.353], [-5.231, 4.202, 16.572], [-15.266, 1.255, 16.717], [-16.324, 3.687, 16.575], [-14.775, 3.584, 18.721], [-12.761, 5.575, 18.732], [-13.722, 1.069, 18.731], [-11.742, 3.059, 18.742], [-9.752, 5.103, 18.803], [-7.722, 7.047, 18.781], [-8.722, 2.57, 18.78], [-6.694, 4.523, 18.774], [-4.676, 6.48, 18.757], [-3.66, 4.002, 18.756], [-13.258, 3.31, 20.982], [-11.243, 5.292, 20.982], [-12.244, 0.833, 20.982], [-10.229, 2.815, 20.982], [-8.214, 4.796, 20.982], [-6.199, 6.778, 20.982], [-9.228, 7.274, 20.982], [-5.185, 4.301, 20.982], [-15.273, 1.328, 20.982], [-16.287, 3.806, 20.982], [-14.772, 3.558, 23.205], [-12.757, 5.54, 23.205], [-13.758, 1.081, 23.205], [-11.743, 3.063, 23.205], [-9.728, 5.044, 23.205], [-7.714, 7.026, 23.205], [-8.714, 2.567, 23.205], [-6.7, 4.549, 23.205], [-4.685, 6.53, 23.205], [-3.671, 4.053, 23.205]]}, "run_times": ["search of a film's placings with PET-MAD (100 atoms): 85 s on 16 vCPUs (AMD EPYC).", "r²SCAN+rVV10 relaxation of a slab, 5 runs (40 to 100 atoms): 46 to 710 s each on 16 vCPUs (AMD EPYC, Intel Xeon).", "r²SCAN+rVV10 levels of a slab (100 atoms): 143 s on 16 vCPUs (Intel Xeon)."]}